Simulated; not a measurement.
{"formula": "MgSi23", "space_group": "Pm-3n", "property": "orbital make-up of the electronic states", "method": {"name": "r²SCAN, with Löwdin's projections of the states", "program": "our DFT code", "known_error": "In our tests on 61 crystals, our DFT code and VASP agreed within 0.05 eV on a centre and 1 point on a share nine times in ten, but another choice of orbitals often changes a share by 10 to 60% of itself, and typically moves a centre by 0.1 eV, or by 0.3 for an early metal's d and 0.7 for a metal's p."}, "notes": ["Our DFT code projects the states on free atoms' orbitals, made orthogonal by Löwdin's method, and our own script averages over energy, so counts and shares are approximate.", "A shell's centre is the mean energy of the middle 80% of its filled states, over all its element's atoms, and its marks are the means around their 10% and 90% points. Its count includes its share of the bonds, so a formally empty shell has one too.", "Energies are from the Fermi level, and states are counted down to −17 eV. A shell may have gaps between its marks, so its centre is a mean and needn't be a level. Weight in a distant band can pull a mark far out, and the centre too.", "Densities of states are of both spins, and are converged to about 5%, except beside narrow peaks and in dips. Those at the Fermi level are averaged over about 0.1 eV, so beside a steep edge they take in its tail.", "The rest of the states lies in shells that aren't named, such as most elements' outer s, or in no orbital, as between the atoms. Most metals' empty p shells aren't projected on, so their neighbours' counts and shares take in part of that weight."], "caution": "The crystal's structure or ground state is in some doubt; see the notes after the results.", "structure": {"cell": {"a": 10.193}, "sites": [["Mg", "2a", 0, 0, 0], ["Si", "6c", 0.25, 0, 0.5], ["Si", "16i", 0.183, 0.183, 0.183], ["Si", "24k", 0, 0.3079, 0.117]], "relaxed_in": "r²SCAN", "starting_structure": "a calculated one from the Alexandria database"}, "values": {"filled_shells": {"Si 3p": {"electrons_per_atom": 2.8, "centre_eV": -4.14, "lower_mark_eV": -9.1, "upper_mark_eV": -1.8}}, "states_at_the_fermi_level_per_eV_per_atom": 0.055, "mean_states_per_eV_per_atom_in_ranges_from_the_fermi_level": {"−1.5 to 0 eV": 0.093, "−0.3 to 0 eV": 0.083, "0 to 0.3 eV": 0.13, "0 to 1.5 eV": 0.29}, "shares_at_the_fermi_level_percent": {"Si 3p": 74, "the rest": 26}, "states_at_the_fermi_level_per_eV_per_atom_of_its_element": {"Si 3p": 0.042}}, "ground_state": {"method": "r²SCAN", "program": "our DFT code", "energy_above_hull_meV_per_atom": 128, "magnetic_order": "none"}, "notes_on_the_results": {"notes": ["Within 1.5 eV of the Fermi level the density of states, per eV and atom and averaged over about 0.1 eV, is highest (0.55) at +1.30 eV. Unaveraged, it is under 0.002, as in a gap or a very light band, from about −1.20 to −0.90 eV.", "The remaining notes are on the crystal's structure and ground state.", "The ground state's bands, in r²SCAN, touch or overlap only slightly, and that functional can close a real gap."]}, "run_times": {"this_property": ["Our DFT code, r²SCAN single point with density of states (48 atoms, 4×4×4 k-mesh, 7×7×7 k-mesh for the density of states): 41 s on 16 vCPUs (AMD EPYC)."]}}